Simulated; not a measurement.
{"formula": "TlCaTiBr6", "space_group": "C2/c", "property": "band gap", "method": {"name": "HSE06, without phonons or spin–orbit coupling, but for the values that name the coupling", "program": "dft", "known_error": "In our tests on 44 magnetic insulators of 3d metals, HSE06 missed the measured gap, mostly an edge of absorption, by 0.7 eV on average, and was usually too wide."}, "notes": ["HSE06 can hold up moments and open a false gap in a compound that is really a metal, as many with one d electron or a mixed valence are.", "That is with the moments along c, and is only an estimate, since a magnet's band edges may be other states in the two methods.", "Coordinates of k are in the reciprocal axes of the conventional cell.", "The remaining notes are on the crystal's structure and ground state.", "r²SCAN+U+rVV10 can choose the wrong magnetic order, or give one to a crystal that really has none.", "A U can give moments to a compound with one d electron that really has none, as it does the metal SrVO₃, and VO₂, whose ions really pair.", "With a U, an order of the d orbitals can distort a crystal far more than it really does."], "caution": "The crystal's structure or ground state is in some doubt; see the notes after the results.", "structure": {"cell": {"a": 7.184, "b": 12.33, "c": 13.624, "beta": 90.44}, "sites": [["Tl", "4a", 0, 0, 0], ["Ca", "4e", 0, 0.3326, 0.25], ["Ti", "4e", 0, 0.6683, 0.25], ["Br", "8f", 0.1294, 0.4857, 0.8633], ["Br", "8f", 0.1657, 0.1935, 0.8638], ["Br", "8f", 0.2064, 0.1774, 0.363]], "relaxed_in": "r²SCAN+U+rVV10 (U = 1.4 eV on Ti)", "starting_structure": "a calculated one from the Alexandria database"}, "values": {"band_gap_eV": 2.49, "gap_type": "direct", "valence_top_at": "zone-boundary point k = (0.5, 0.5, 0)", "conduction_bottom_at": "zone-boundary point k = (0.5, 0.5, 0)", "least_direct_gap_eV": 2.49, "band_gap_with_spin_orbit_eV": 2.47, "sizes_of_the_largest_moments_within_atomic_spheres_μB": {"Ti": 0.87}}, "ground_state": {"method": "r²SCAN+U+rVV10", "program": "dft", "energy_above_hull_meV_per_atom": 40, "band_gap_eV": 1.59, "band_gap_with_spin_orbit_eV": 1.57, "magnetic_order": "ferromagnetic", "kind_of_order_is_decided_in_this_method": false}, "notes_on_the_results": {"notes": ["Both edges belong to the majority spin.", "The gap with spin–orbit coupling is HSE06's, less the 0.02 eV that the coupling takes from the gap in r²SCAN+U+rVV10 on this structure.", "The remaining notes are on the crystal's structure and ground state.", "The crystal's relaxation began in space group P-31c with 18 atoms in the primitive cell, and didn't keep that symmetry.", "The magnetic order is undecided, since the lowest states are too close to rank with confidence. The spins lie 7.1 Å or more apart and hardly couple, so they would be paramagnetic at all but the lowest temperatures.", "The gap depends on the order: in r²SCAN+U+rVV10 and on the same k-points, another state, with opposed spins and no net moment, has a gap that is 0.11 eV wider."]}, "run_times": {"this_property": ["HSE06 single point with band energies (18 atoms, 18 k-points, bands at 5 k-points, spin-polarised): 80 s on 32 vCPUs (Intel Xeon)."]}}